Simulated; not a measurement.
{"formula": "WB", "space_group": "I4_1/amd", "property": "core-level shift in X-ray photoemission", "of": {"line": "W 4f", "reference": "tungsten, in space group 229"}, "method": {"name": "r²SCAN without spin–orbit coupling, with a core electron lifted to the Fermi level on one atom in a supercell of 72 atoms, and the valence electrons relaxed (ΔSCF). Our own script subtracts the reference crystal's result", "program": "VASP 6.6.1", "known_error": "In our tests on 43 lines of metals it missed the measured shifts by 0.3 eV on average, and Pd's and Pt's in intermetallics were about 0.6 too high."}, "notes": ["A positive shift is a higher binding energy than the reference's. The initial-state part is from the level's depth in the ground state, and the screening part is positive where the hole is screened less well than in the reference. Satellites, vibrations and surfaces are left out.", "The level's depth is from the crystal's own cell, and the screening part from two runs of the supercell with the same settings, with the hole and without. There the hole's atom is a species of its own, and the others may have softer PAW files.", "The reference was calculated at its measured structure."], "values": {"binding_energy_from_the_fermi_level_eV": 31.82, "binding_energy_shift_eV": 0.42, "initial_state_part_eV": 0.53, "screening_part_eV": -0.11, "counted_from": "the Fermi level", "reference_counted_from": "the Fermi level"}, "structure": {"origin_choice": 2, "cell": {"a": 3.129, "c": 16.891}, "sites": [["W", "8e", 0, 0.25, 0.0719], ["B", "8e", 0, 0.25, 0.2188]], "relaxed_in": "r²SCAN", "starting_structure": "a measured one from the Crystallography Open Database"}, "ground_state": {"method": "r²SCAN", "program": "our DFT code", "energy_above_hull_meV_per_atom": 0, "magnetic_order": "none"}, "run_times": {"this_property": ["VASP, r²SCAN ground state with its core levels, 2 runs: 26 s (1 atom, 24×24×24 k-mesh) and 30 s (8 atoms, 1,024 k-points) on 16 vCPUs (AMD EPYC).", "VASP, r²SCAN ΔSCF core-level binding energy from a ground state and a core-hole run, 2 runs: 5.2 min (27 atoms, 4×4×4 k-mesh) and 14 min (72 atoms, 32 k-points) on 16 vCPUs.", "Together these used 5.4 vCPU-hours.", "Its runs, timed or not, include those on its reference."]}}